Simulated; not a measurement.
{"formula": "Ba2Pd2Au", "space_group": "C2/m", "property": "Bader charges", "method": {"name": "r²SCAN, with Bader's analysis of the density", "program": "our DFT code", "known_error": "In our tests on over 100 crystals, our DFT code's and VASP's mean charges of an element differed by 0.01 e in the median, and by about 0.3 e at most, in perchlorates, where our DFT code's match a calculation with all the electrons."}, "notes": ["Sites are numbered by element in the order of the structure's list, and are given only where an element's atoms differ by 0.05 e or more.", "A Bader charge is not an oxidation state: in a salt it's usually smaller, and in an alloy it also counts how the atoms share the space.", "Our own script averages the atoms' charges, and gives any maximum of the density on a bond between two like atoms of a non-metal or metalloid to those atoms.", "Electrons between the atoms, as in an electride, count as an atom's unless the density has a maximum there.", "The values leave out spin–orbit coupling."], "values": {"mean_charges_e": {"Ba": 1.26, "Pd": -0.85, "Au": -0.82}, "charges_of_unlike_sites_e": {"Ba1": 1.21, "Ba2": 1.31, "Pd1": -0.66, "Pd2": -1.04}, "mean_basin_volumes_Å3": {"Ba": 28.2, "Pd": 29.6, "Au": 29.2}}, "structure": {"cell": {"a": 11.67, "b": 4.646, "c": 11.89, "beta": 116.06}, "sites": [["Ba", "4i", 0.0915, 0, 0.3945], ["Ba", "4i", 0.3054, 0, 0.8617], ["Pd", "4i", 0.039, 0, 0.9112], ["Pd", "4i", 0.3822, 0, 0.3961], ["Au", "4i", 0.4207, 0, 0.1834]], "relaxed_in": "r²SCAN", "starting_structure": "a calculated one from the Alexandria database"}, "ground_state": {"method": "r²SCAN", "program": "our DFT code", "energy_above_hull_meV_per_atom": 67, "magnetic_order": "none"}, "run_times": {"this_property": ["Our DFT code, r²SCAN single point with Bader charges (10 atoms, 384 k-points): 31 s on 16 vCPUs (Intel Xeon)."]}}